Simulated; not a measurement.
{"formula": "Gd4GaSbS9", "space_group": "Aea2", "property": "relaxed structure and ground state", "method": {"name": "revPBE+D3", "program": "dft", "in_general": "The crystal is relaxed with density functional theory in a plane-wave PAW code, using revPBE+D3, with spin. That is revPBE, a GGA functional, with the D3(BJ) correction for dispersion forces. DFT starts from a learned potential's guess (PET-MAD or PET-OMat) where that lies near the starting structure, and from the starting structure too where the guess goes far. A few collinear magnetic orders are tried wherever a moment survives, and the relaxation keeps the starting symmetry unless such an order lowers it. All this is at 0 K, for perfectly ordered crystals, without zero-point energy, spin–orbit coupling or a Hubbard U."}, "structure": {"cell": {"a": 13.436, "b": 13.71, "c": 13.82}, "sites": [["Gd", "8b", 0.1033, 0.1719, 0], ["Gd", "8b", 0.1017, 0.1102, 0.4438], ["Gd", "8b", 0.1797, 0.1666, 0.7158], ["Gd", "8b", 0.1827, 0.3906, 0.4887], ["Ga", "8b", 0.092, 0.3959, 0.2257], ["Sb", "8b", 0.1141, 0.4195, 0.7524], ["S", "4a", 0, 0, 0.0064], ["S", "4a", 0, 0, 0.6298], ["S", "8b", 0.006, 0.1977, 0.8225], ["S", "8b", 0.0644, 0.2515, 0.5752], ["S", "8b", 0.08, 0.0968, 0.2424], ["S", "8b", 0.1009, 0.4083, 0.9309], ["S", "8b", 0.1924, 0.3024, 0.1299], ["S", "8b", 0.198, 0.4913, 0.3149], ["S", "8b", 0.2436, 0.2352, 0.3813], ["S", "8b", 0.2508, 0.0555, 0.0691]], "relaxed_in": "revPBE+D3", "starting_structure": "a measured one from the Crystallography Open Database", "before_relaxation": {"space_group": "Aea2", "cell": {"a": 13.573, "b": 13.896, "c": 14.098}, "sites": [["Gd", "8b", 0.101, 0.172, 0], ["Gd", "8b", 0.1039, 0.1115, 0.4466], ["Gd", "8b", 0.1817, 0.1657, 0.7164], ["Gd", "8b", 0.1859, 0.3907, 0.4893], ["Ga", "8b", 0.0923, 0.3948, 0.2267], ["Sb", "8b", 0.1127, 0.4204, 0.7597], ["S", "4a", 0, 0, 0.0077], ["S", "4a", 0, 0, 0.6365], ["S", "8b", 0.0072, 0.1948, 0.8212], ["S", "8b", 0.0677, 0.253, 0.5746], ["S", "8b", 0.0815, 0.0936, 0.2481], ["S", "8b", 0.0994, 0.41, 0.9325], ["S", "8b", 0.19, 0.3021, 0.1313], ["S", "8b", 0.1973, 0.4885, 0.314], ["S", "8b", 0.2459, 0.2342, 0.3832], ["S", "8b", 0.249, 0.0572, 0.0691]]}}, "values": {"volume_Å3_per_atom": 21.21, "density_g_per_cm3": 5.79, "formation_energy_eV_per_atom": -1.715, "band_gap_eV": 1.69, "least_direct_gap_eV": 1.73, "magnetic_order": "ferrimagnetic", "net_spin_moment_μB_per_formula_unit": 0.0, "largest_atomic_spin_moment_μB": 6.88}, "measured": ["Measured at an unlisted temperature: a = 13.573 Å, b = 13.896 Å and c = 14.098 Å (Chen et al., Journal of the American Chemical Society, 2011; COD 4105841). The relaxed volume is 4.3% smaller. In the measured cell, the relaxed fractional coordinates put every atom within 0.09 Å of its measured place."], "notes_on_the_results": {"notes": ["Relaxed Gd₄GaSbS₉: space group Aea2, 60 atoms in the primitive cell, 21.21 Å³ per atom, 5.79 g/cm³", "Neighbours: Gd1 and Gd3 have 8 S (6 at 2.68 to 2.80 and 2 at 3.38 to 3.53 Å) [more S from 3.78 Å]. Gd2 has 8 S (6 at 2.70 to 2.80 and 2 at 3.28 to 3.44 Å) [1 more S at 3.62 Å]. Gd4 has 8 S (7 at 2.68 to 3.02 and 1 at 3.63 Å). Ga has 4 S at 2.27 to 2.31 Å [GaS₄ tetrahedron, angles 105 to 112°]. Sb has 4 S (2 at 2.48, 1 at 2.62 and 1 at 2.84 Å) [SbS₄, all to one side, with angles of 77 to 158°]. S1 has 4 Gd (2 at 2.74 and 2 at 2.89 Å). S2 has 2 Ga at 2.31 Å (110° apart) and 4 Gd (2 at 3.28 and 2 at 3.53 Å). S3 has 1 Ga at 2.27 Å and 4 Gd (2 at 2.79 to 2.80 and 2 at 3.44 to 3.63 Å). S4, S9 and S10 have 4 Gd at 2.68 to 2.77 Å. S5 has 2 Sb at 2.48 and 2.62 Å and 3 Gd (1 at 2.80, 1 at 3.39 and 1 at 3.52 Å). S6 has 1 Sb at 2.48 Å and 4 Gd at 2.74 to 3.38 Å. S7 has 1 Ga at 2.28 Å and 3 Gd (2 at 2.80 and 1 at 2.84 Å). S8 has 1 Ga at 2.29 Å, 2 Gd at 2.78 Å and 1 Sb at 2.84 Å. The shortest Gd–Sb distance is 3.61 Å, Gd–Ga 3.75 Å, Ga–Ga 3.78 Å, Sb–Sb 3.78 Å, Gd–Gd 3.94 Å and Ga–Sb 3.98 Å.", "Formation energy: −1.715 eV per atom, from hcp Gd (space group P6_3/mmc, antiferromagnetic in revPBE+D3, unlike the real metal), α-Ga (space group Cmce), rhombohedral Sb (space group R-3m) and orthorhombic S₈ (space group Fddd).", "Magnetism: ferrimagnetic, with no net moment. Its opposed Gd moments are equal, as in an antiferromagnet, and it counts as ferrimagnetic only because no symmetry relates their sites. Spins are opposed in half of the Gd1–Gd4 pairs at 3.94 Å and in half of the Gd2–Gd3 pairs at 3.98 Å. The pairs that S bridges at over 140° are Gd–S–Gd at 5.20 to 6.54 Å (148 to 160°), half opposed; Gd–S–Gd at 5.32 Å (156°) and 5.75 Å (170°), all opposed; and Gd–S–Gd at 5.47 to 6.65 Å (141 to 176°), all parallel. The moments within atomic spheres, whose radii are about 0.4 of each atom's shortest bond and so grow with it, are Gd1 6.88, Gd2 ±6.88, Gd3 −6.88, Gd4 ±6.88 μB.", "No state is clearly lower than this one, of those found from 68 collinear starts. On the structure relaxed from parallel spins, rougher runs with fewer k-points give the states these energies in meV per Gd, by the share of pairs that are opposed: all of Gd1–Gd4 at 3.94 Å, all of Gd2–Gd3 at 3.98 Å, none of Gd3–Gd4 at 5.20 Å, all at 5.25 Å and all of Gd1–Gd3 at 5.32 Å, −4.0; none of Gd1–Gd4 at 3.94 Å, all of Gd2–Gd3 at 3.98 Å, all of Gd3–Gd4 at 5.20 Å, none at 5.25 Å and none of Gd1–Gd3 at 5.32 Å, −3.8; all of Gd1–Gd4 at 3.94 Å, all of Gd2–Gd3 at 3.98 Å, all of Gd3–Gd4 at 5.20 Å, none at 5.25 Å and all of Gd1–Gd3 at 5.32 Å, −3.8; this order (half of Gd1–Gd4 at 3.94 Å, half of Gd2–Gd3 at 3.98 Å, half of Gd3–Gd4 at 5.20 Å, half at 5.25 Å and all of Gd1–Gd3 at 5.32 Å), −3.7; parallel, 0. With the full k-points, and relaxed only where that promised a gain, this state lies 3.7 meV per Gd below parallel spins. Relaxing this order promised next to no gain, so its structure is the one to which the parallel start relaxed. The list leaves out further states, from −3.8 up.", "Band gap (revPBE+D3): 1.69 eV, from the top of the valence bands at a point near k = (0.33, 0, 0) in the spin of the negative moments to the bottom of the conduction bands at the zone-boundary point k = (0, 0, 1) in the other. The least direct gap within one spin is 1.73 eV, at a point near k = (0.33, 0, 0). Here k is in the reciprocal axes of the conventional cell."]}, "run_times": {"this_calculation": ["The learned potential PET-OMat, first guess at the structure, which DFT may not use (60 atoms): 10 s on 4 vCPUs (Intel Xeon).", "revPBE+D3 single point, 47 runs (spin-polarised): from 11 s (60 atoms, 4 k-points, light settings) to 2.0 min (120 atoms, 16 k-points) on 16 vCPUs, summing to 20 min.", "revPBE+D3 single point, 26 runs (60 atoms, 4 k-points, spin-polarised, light settings): 24 to 70 s each on 4 vCPUs, summing to 19 min.", "revPBE+D3 relaxation (60 atoms, 8 k-points, spin-polarised, 8 steps): 79 s on 16 vCPUs (AMD EPYC).", "revPBE+D3 single point with band energies, 2 runs (60 atoms, 32 k-points, spin-polarised): 4.1 min (bands at 34 k-points) and 5.9 min (bands at 73 k-points) on 16 vCPUs.", "s-dftd3, D3 dispersion energies at several volumes (60 atoms): 1 s on 4 vCPUs (Intel Xeon).", "Together these used 9.8 vCPU-hours."]}}